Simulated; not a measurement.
{"formula": "LaNi2P2", "space_group": "I4/mmm", "property": "Bader charges", "method": {"name": "r²SCAN, with Bader's analysis of the density", "program": "our DFT code", "known_error": "In our tests on over 100 crystals, our DFT code's and VASP's mean charges of an element differed by 0.01 e in the median, and by about 0.3 e at most, in perchlorates, where our DFT code's match a calculation with all the electrons."}, "notes": ["A Bader charge is not an oxidation state: in a salt it's usually smaller, and in an alloy it also counts how the atoms share the space.", "Our own script averages the atoms' charges, and gives any maximum of the density on a bond between two like atoms of a non-metal or metalloid to those atoms.", "Electrons between the atoms, as in an electride, count as an atom's unless the density has a maximum there."], "caution": "The crystal's structure or ground state is in some doubt; see the notes after the results.", "structure": {"cell": {"a": 3.902, "c": 10.529}, "sites": [["La", "2a", 0, 0, 0], ["Ni", "4d", 0, 0.5, 0.25], ["P", "4e", 0, 0, 0.3559]], "relaxed_in": "r²SCAN", "starting_structure": "a measured one from the Crystallography Open Database"}, "values": {"mean_charges_e": {"La": 1.57, "Ni": 0.04, "P": -0.83}, "mean_basin_volumes_Å3": {"La": 20.5, "Ni": 11.6, "P": 18.2}}, "ground_state": {"method": "r²SCAN", "program": "our DFT code", "energy_above_hull_meV_per_atom": 14, "magnetic_order": "none"}, "notes_on_the_results": {"notes": ["The remaining notes are on the crystal's structure and ground state.", "Its cell's c ends 9% longer than in the measured structure from which it began, which is beyond the usual error."]}, "run_times": {"this_property": ["Our DFT code, r²SCAN single point with Bader charges (5 atoms, 1,125 k-points): 11 s on 4 vCPUs (AMD EPYC)."]}}